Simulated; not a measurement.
{"material": "amorphous Nb₃₅Ta₂₄Ti₁₆Te₂₅ oxide", "family": "optical oxide films and glasses", "design": {"base": "Nb", "second": "Te", "second_percent": 25, "third": "Ti", "third_percent": 16, "fourth": "Ta", "fourth_percent": 24}, "nominal_atomic_percent": {"Nb": 10.62, "O": 69.65, "Ta": 7.28, "Te": 7.59, "Ti": 4.86}, "method": "One cell of this glass, which learned potentials quenched from the melt and DFT then relaxed. One cell's values scatter about the glass's. Springs kept the hot anions from pairing. So fast a quench leaves more disorder than a real glass has, and the composition may really crystallise or unmix. VASP then calculated the cells in r²SCAN+rVV10 at one k-point, without spin. A cell counts as relaxed if no force is over 0.15 eV/Å. A learned potential proposes how the ions follow a strain or a field, and directions in which it slides are pinned. That can leave one cell's modulus a fifth too high. The moduli are Voigt's averages, an upper bound. Neighbours are counted within 1.32 times the cation's usual distance to its three nearest anions, and their means are over the cations. The mean bond length averages each kind of bond's median. The formation energy is from the elements' crystals and molecules, whose runs had their own cutoff and k-meshes, with no correction. The electrons' responses are plain r²SCAN's. The spectrum is of independent electrons on a finer mesh, with the empty bands raised by HSE06's shift. Tauc's line is fitted where α is 30,000 to 200,000 per cm, and no gap is given where it ends well below the cells' lowest transitions. The index is at 633 nm, from ε∞ in a finite field, with that spectrum's dispersion.", "check_against_measurements": {"summary": "Against measurements on dense films and bulk glasses of oxides and oxynitrides, this method's mean error, and its root-mean-square error in a change, were: density 1% low and 5% (45 cases); Young's modulus 18% low and 21% (29 cases); index 1% high and 3% (34 cases); dielectric constant κ 3% low and 37% (76 cases); Tauc gap 13% low and 23% (31 cases, and 1 with no value). Over amorphous materials of all sorts, they were 1% high and 2% for 50 bond lengths, and 1% high and 13% for 53 coordination numbers. No formation energy or thermal conductivity was compared.", "properties": {"density": {"bar": "met", "least_change_taken_as_resolved": "12%"}, "Young's modulus": {"bar": "missed, with an error in a change of 21% (23% among films), against a bar of 11% and 64% for predicting no change", "least_change_taken_as_resolved": "26%"}, "refractive index": {"bar": "missed, with an error in a change of 4.1% among films, against a bar of 3.5% and 19% for predicting no change", "least_change_taken_as_resolved": "7%"}, "dielectric constant κ": {"bar": "missed, with an error in a change of 37% (45% among films), against a bar of 15% and 90% for predicting no change", "least_change_taken_as_resolved": "57%"}, "Tauc gap": {"bar": "missed, with an error in a change of 23%, against a bar of 9% and 39% for predicting no change", "least_change_taken_as_resolved": "26%"}, "mean bond length": {"bar": "missed, with an error in a change of 2.7% among films, against a bar of 2% and 22% for predicting no change", "least_change_taken_as_resolved": "4%"}, "mean coordination number": {"bar": "missed, with an error in a change of 13% (15% among films), against a bar of 10% and 69% for predicting no change", "least_change_taken_as_resolved": "17%"}}}, "atoms_in_the_cell": {"Nb": 11, "O": 71, "Ta": 7, "Te": 8, "Ti": 5}, "density_g_per_cm3": 5.358, "youngs_modulus_gpa": 64.819, "mean_coordination": 5.258, "mean_bond_length_angstrom": 1.944, "formation_energy_ev_per_atom": -2.543, "static_dielectric_constant": 23.57, "refractive_index": 2.189, "tauc_gap_ev": 3.958, "bulk_modulus_gpa": 49.884, "shear_modulus_gpa": 25.252, "electronic_dielectric_constant": 4.538, "hse06_gap_between_levels_at_gamma_ev": 3.881, "failures": [], "structure_from_the_learned_potential": {"cubic_cell_side_angstrom": 11.377, "positions_angstrom": {"Nb": [[4.948, 10.965, 1.91], [2.858, 1.173, 8.927], [4.611, 9.368, 7.918], [1.068, 4.395, 3.141], [1.906, 10.918, 0.145], [6.133, 1.548, 4.76], [4.913, 5.062, 10.555], [10.325, 6.927, 4.52], [1.822, 6.587, 7.294], [5.83, 1.551, 10.428], [1.638, 7.609, 2.142]], "O": [[1.272, 9.216, 1.435], [2.641, 1.478, 11.156], [0.516, 7.686, 3.667], [1.531, 2.646, 9.306], [9.706, 2.824, 8.887], [11.021, 5.151, 4.134], [7.753, 9.517, 4.701], [5.542, 9.48, 3.348], [5.396, 8.848, 6.211], [6.619, 0.212, 5.999], [1.201, 3.253, 1.592], [4.64, 6.885, 0.104], [8.889, 9.742, 10.672], [10.664, 7.629, 11.006], [2.491, 5.56, 3.018], [7.056, 7.938, 1.616], [3.097, 11.057, 1.711], [1.792, 0.81, 4.778], [6.863, 2.048, 8.619], [8.35, 6.591, 9.149], [8.138, 1.535, 4.426], [8.994, 10.711, 7.087], [10.561, 0.039, 4.763], [7.203, 10.764, 1.896], [5.039, 0.651, 3.586], [7.406, 0.574, 10.695], [9.504, 9.862, 2.276], [3.415, 4.173, 0.033], [10.438, 5.376, 8.41], [1.601, 4.735, 7.571], [3.113, 9.697, 5.162], [9.88, 1.409, 2.442], [4.721, 8.464, 9.589], [10.37, 8.597, 8.36], [5.134, 9.544, 0.628], [0.286, 5.849, 1.767], [6.778, 5.777, 11.238], [6.091, 4.884, 8.935], [3.091, 8.079, 7.818], [4.495, 0.408, 9.735], [2.356, 1.553, 7.034], [4.797, 5.008, 6.597], [7.575, 3.625, 6.873], [8.013, 8.123, 7.156], [9.263, 6.147, 5.959], [6.338, 10.053, 8.224], [1.335, 6.98, 9.147], [11.327, 2.826, 6.833], [5.292, 1.027, 0.841], [2.907, 6.55, 5.59], [3.718, 5.823, 9.336], [7.775, 2.04, 1.427], [2.416, 9.28, 10.567], [9.536, 5.289, 0.081], [3.267, 8.1, 2.94], [5.863, 3.329, 10.968], [0.266, 0.083, 0.475], [1.975, 6.856, 0.271], [4.381, 2.781, 8.749], [3.608, 10.938, 7.591], [6.487, 3.172, 3.609], [0.21, 6.98, 6.606], [5.214, 6.741, 4.38], [1.658, 11.321, 9.472], [5.111, 2.48, 6.011], [10.184, 8.651, 5.498], [8.993, 7.371, 3.348], [2.146, 3.849, 4.842], [0.203, 2.532, 4.025], [0.836, 10.393, 6.797], [0.563, 4.444, 10.469]], "Ta": [[9.515, 7.003, 7.621], [8.009, 9.057, 2.884], [2.925, 7.535, 10.089], [7.371, 9.811, 6.579], [0.132, 3.825, 8.489], [5.615, 3.595, 7.573], [4.421, 8.506, 4.399]], "Te": [[8.348, 2.863, 3.064], [8.501, 2.113, 7.586], [8.609, 0.253, 0.863], [4.072, 5.243, 4.792], [6.212, 8.118, 11.285], [0.093, 0.75, 3.259], [10.599, 9.303, 10.146], [8.163, 4.991, 10.171]], "Ti": [[1.349, 2.456, 5.682], [10.507, 10.235, 6.153], [1.936, 3.189, 11.256], [2.342, 11.039, 6.119], [11.287, 5.95, 0.016]]}}, "structure_relaxed_by_dft": {"cubic_cell_side_angstrom": 11.323, "positions_angstrom": {"Nb": [[4.95, 10.928, 1.894], [2.832, 1.114, 8.87], [4.587, 9.334, 7.879], [1.057, 4.375, 3.109], [1.893, 10.851, 0.182], [6.105, 1.583, 4.728], [4.906, 5.027, 10.528], [10.265, 6.875, 4.504], [1.807, 6.513, 7.27], [5.772, 1.534, 10.322], [1.644, 7.562, 2.146]], "O": [[1.281, 9.183, 1.435], [2.658, 1.442, 11.107], [0.528, 7.648, 3.678], [1.511, 2.595, 9.269], [9.639, 2.763, 8.872], [10.922, 5.097, 4.075], [7.779, 9.549, 4.694], [5.604, 9.422, 3.324], [5.407, 8.824, 6.181], [6.648, 0.283, 6.003], [1.176, 3.214, 1.585], [4.626, 6.873, 0.1], [8.717, 9.602, 10.643], [10.652, 7.672, 10.979], [2.482, 5.548, 2.973], [7.025, 7.912, 1.61], [3.095, 11.002, 1.742], [1.753, 0.822, 4.724], [6.848, 2.015, 8.53], [8.289, 6.569, 9.123], [8.115, 1.58, 4.396], [8.978, 10.662, 7.147], [10.479, 0.031, 4.748], [7.181, 10.766, 1.861], [5.021, 0.626, 3.591], [7.371, 0.598, 10.611], [9.472, 9.881, 2.27], [3.386, 4.152, 0.044], [10.34, 5.325, 8.39], [1.562, 4.652, 7.522], [3.132, 9.651, 5.126], [9.801, 1.433, 2.43], [4.739, 8.411, 9.522], [10.326, 8.532, 8.335], [5.12, 9.497, 0.61], [0.272, 5.847, 1.74], [6.771, 5.742, 11.211], [6.065, 4.858, 8.903], [3.063, 8.039, 7.804], [4.462, 0.32, 9.682], [2.325, 1.546, 6.981], [4.784, 4.995, 6.579], [7.55, 3.605, 6.83], [7.944, 8.092, 7.133], [9.187, 6.088, 5.921], [6.295, 10.063, 8.2], [1.323, 6.898, 9.114], [11.21, 2.775, 6.8], [5.255, 1.038, 0.805], [2.91, 6.486, 5.571], [3.702, 5.762, 9.292], [7.712, 2.069, 1.414], [2.422, 9.23, 10.521], [9.525, 5.316, 0.08], [3.295, 8.064, 2.911], [5.831, 3.305, 10.917], [0.256, 0.099, 0.474], [1.967, 6.818, 0.265], [4.414, 2.695, 8.749], [3.575, 10.903, 7.528], [6.452, 3.177, 3.562], [0.194, 6.889, 6.562], [5.225, 6.693, 4.384], [1.624, 11.233, 9.423], [5.052, 2.495, 5.967], [10.121, 8.575, 5.533], [8.94, 7.368, 3.342], [2.121, 3.837, 4.799], [0.151, 2.517, 4.003], [0.835, 10.335, 6.755], [0.551, 4.405, 10.411]], "Ta": [[9.444, 6.964, 7.582], [7.98, 9.057, 2.873], [2.952, 7.499, 10.026], [7.342, 9.803, 6.569], [0.095, 3.765, 8.478], [5.621, 3.564, 7.545], [4.449, 8.462, 4.366]], "Te": [[8.32, 2.896, 3.034], [8.488, 2.083, 7.508], [8.557, 0.325, 0.832], [4.086, 5.199, 4.779], [6.223, 8.095, 11.225], [0.053, 0.738, 3.244], [10.442, 9.307, 10.096], [8.166, 4.976, 10.15]], "Ti": [[1.303, 2.462, 5.656], [10.449, 10.18, 6.143], [1.927, 3.146, 11.2], [2.325, 10.994, 6.046], [11.306, 5.982, 11.293]]}}, "run_times": ["melt and quench on the learned potential PET-MAD-S 1.6 (with VASP's single points, to correct its pressure), 6 runs (99 to 102 atoms): 4,351 to 4,945 s each on 4 vCPUs (Intel Xeon).", "r²SCAN+rVV10 relaxation in VASP, 6 runs (99 to 102 atoms): 612 to 1,989 s each on 16 vCPUs (AMD EPYC).", "r²SCAN response to a field in VASP, 4 runs (99 to 102 atoms): 2,238 to 4,232 s each on 16 vCPUs (AMD EPYC).", "r²SCAN+rVV10 force constants in VASP, 4 runs (99 to 102 atoms): 625 to 738 s each on 16 vCPUs (AMD EPYC, Intel Xeon).", "r²SCAN+rVV10 elastic constants in VASP, 6 runs (99 to 102 atoms): 1,153 to 1,522 s each on 16 vCPUs (AMD EPYC).", "HSE06 levels in VASP, 4 runs (99 to 102 atoms): 243 to 388 s each on 16 vCPUs (AMD EPYC).", "r²SCAN optical spectrum in VASP, 4 runs (99 to 102 atoms): 880 to 1,411 s each on 16 vCPUs (AMD EPYC)."]}